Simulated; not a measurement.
{"formula": "ZrFe3Ge2", "space_group": "P6_3/mmc", "property": "plasma frequency and Fermi velocity", "method": {"name": "r²SCAN", "program": "The DFT code and BoltzTraP2 26.3.1", "known_error": "In our tests on 28 metals, its plasma frequencies missed the measured ones by 13% in the median and were mostly too high, most of all in the magnets Fe and FeSn, at 1.7 and 2.6 times the measured."}, "notes": ["BoltzTraP2 interpolated the bands from 412 irreducible k-points. The sums over the Fermi surface are at 300 K, without spin–orbit coupling. The plasma frequency is Drude's, unscreened. All electrons are taken to have one mean free path λ, which isn't calculated. Correlations that make electrons heavier are left out.", "These are the figures of the magnetic order that is given, and can change much with that order.", "The remaining notes are on the crystal's structure and ground state.", "r²SCAN puts the magnetic metals Cr, Fe and Co too low in energy beside many of their compounds, so one that has been made can seem unstable, most of all where that element is among its competing phases.", "r²SCAN can give a metal moments that are too large, or that the real one lacks, and can choose the wrong order."], "values": {"plasma_frequency_eV": 3.35, "rms_fermi_velocity_1e5_m_per_s": 3.3, "resistivity_times_mean_free_path_1e-16_ohm_m2": 15.9, "lowest_plasma_frequency_eV": 2.86, "highest_plasma_frequency_eV": 3.57, "resistivity_times_mean_free_path_along_best_axis_1e-16_ohm_m2": 13.9, "resistivity_times_mean_free_path_along_worst_axis_1e-16_ohm_m2": 22.5}, "structure": {"cell": {"a": 4.002, "c": 12.622}, "sites": [["Zr", "2b", 0, 0, 0.25], ["Fe", "2a", 0, 0, 0], ["Fe", "4f", "1/3", "2/3", 0.0753], ["Ge", "4f", "1/3", "2/3", 0.6214]], "relaxed_in": "r²SCAN", "starting_structure": "a calculated one from the Alexandria database"}, "ground_state": {"method": "r²SCAN", "program": "dft", "energy_above_hull_meV_per_atom": 38, "magnetic_order": "antiferromagnetic"}, "notes_on_the_results": {"notes": ["The plasma frequency is 3.57 eV in the ab plane and 2.86 along c, with a root mean square of 3.35. On their own k-mesh, these sums have 0.58 states per eV and atom at the Fermi level.", "The resistivity times λ is 13.9 × 10⁻¹⁶ Ω m² in the ab plane and 22.5 along c, with a harmonic mean of 15.9."]}, "run_times": {"this_property": ["r²SCAN single point with band energies, 5 runs (12 atoms, 576 k-points, spin-polarised): from 17 s (bands at 69 k-points) to 46 s (bands at 320 k-points) on 16 vCPUs (AMD EPYC), summing to 2.8 min.", "BoltzTraP2, band interpolation and Boltzmann transport, 3 runs (12 atoms, 14 bands): from 5 s (69 irreducible k-points) to 8 s (412 irreducible k-points) on 4 vCPUs (AMD EPYC), summing to 18 s.", "Together these used 45 vCPU-minutes."]}}